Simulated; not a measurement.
{"property": "segregation of a dopant, solute or vacancy to a planar fault", "host": "Ru", "host_structure": "hcp", "fault": "I2 stacking fault on (0 0 0 1)", "guest": "Ta on a site of Ru", "series": ["Guests on sites of Ru at the I2 stacking fault on (0 0 0 1) in hcp Ru"], "definition": "A segregation energy is that of the cell with the guest at a site, less that with it at the reference, 11.8 Å from the fault's middle. A negative one means that the fault binds the guest.", "method": "r²SCAN, with plane waves and PAW, in a fixed periodic cell of 144 sites, in which the faults lie 26 Å apart and the guest 9.4 Å from its images. The learned potential PET-MAD, which knows no charge, relaxed 15 starts, with the guest or its neighbours pushed off each site. r²SCAN relaxed every atom, from each ideal site, keeping each start's symmetry. The plane waves faded out smoothly about a cutoff of 450 eV, with Gaussian smearing of 0.2 eV, and energies are taken to zero width. It was relaxed on 4×4×1 k-points, and its energy is on 7×7×2. The DFT code's search for lower electronic states ran on each final structure, on the coarser mesh, and included magnetic ones. PBEsol and RPBE repeated the main sites as single points on r²SCAN's structures, at 360 and 360 eV. The structures were scaled by 0.996 for PBEsol and 1.011 for RPBE, which brings the pure host to that functional's own volume. There is no spin–orbit coupling, and no vibration or temperature. Neighbours are listed out to 3.22 Å, or to 1.22 times the nearest one's distance if that is more.", "known_errors": "No segregation energy has been checked directly. The changes that they imply in an intrinsic fault's energy missed their check against four measured alloys of Cu and Ag, with 5 to 10% of solute: all fell, as measured, but the median error was 75% (8 mJ/m²), and the three of Cu fell too far. Wider or longer cells, or denser k-meshes, moved the energies of ten substitutional solutes in nonmagnetic elemental metals by 0.005 eV (5%) on average, and at most by 0.02. Larger cells weren't tried in compounds. A search with three times the starts and no symmetry changed one of 13 cases drawn at random, none of them an interstitial, by over 0.01 eV. That was Ni in TiN, by 0.06, which can leave its site in several directions. A metal's expansion is an estimate, corrected by the finer mesh's stress and a guessed stiffness, and can differ by 0.05 Å from its relaxed structure's.", "segregation_energy_on_the_site_nearest_the_fault's_middle_eV": {"r2SCAN": -0.292, "PBEsol": -0.283, "RPBE": -0.263}, "sites": [{"height_ang": -1.11, "segregation_energy_eV": {"r2SCAN": -0.292, "PBEsol": -0.283, "RPBE": -0.263}, "r2SCAN": {"without_the_guest": {"stacking": "cubic", "neighbours_ang": "3 Ru at 2.643, 6 Ru at 2.704, 3 Ru at 2.720", "bader_charge_e": -0.01}, "neighbours_ang": "1 Ru at 2.695, 2 Ru at 2.705, 2 Ru at 2.730, 5 Ru at 2.746, 2 Ru at 2.750", "move_off_the_site_ang": 0.04, "bader_charge_e": 1.38, "segregation_on_the_coarser_mesh_eV": -0.285}}, {"height_ang": -3.25, "segregation_energy_eV": {"r2SCAN": -0.056, "PBEsol": -0.05, "RPBE": -0.051}, "r2SCAN": {"without_the_guest": {"stacking": "hexagonal", "neighbours_ang": "3 Ru at 2.627, 3 Ru at 2.643, 6 Ru at 2.704", "bader_charge_e": 0.01}, "neighbours_ang": "2 Ru at 2.680, 4 Ru at 2.685, 6 Ru at 2.725", "move_off_the_site_ang": 0.03, "bader_charge_e": 1.41, "segregation_on_the_coarser_mesh_eV": -0.066}}, {"height_ang": -5.36, "segregation_energy_eV": {"r2SCAN": -0.01}, "r2SCAN": {"without_the_guest": {"stacking": "hexagonal", "neighbours_ang": "3 Ru at 2.627, 3 Ru at 2.648, 6 Ru at 2.704", "bader_charge_e": 0.0}, "neighbours_ang": "3 Ru at 2.659, 3 Ru at 2.689, 6 Ru at 2.729", "move_off_the_site_ang": 0.0, "bader_charge_e": 1.4, "segregation_on_the_coarser_mesh_eV": -0.014}}, {"height_ang": -9.63, "segregation_energy_eV": {"r2SCAN": 0.008}, "r2SCAN": {"without_the_guest": {"stacking": "hexagonal", "neighbours_ang": "6 Ru at 2.643, 6 Ru at 2.704", "bader_charge_e": 0.0}, "neighbours_ang": "6 Ru at 2.678, 6 Ru at 2.729", "move_off_the_site_ang": 0.0, "bader_charge_e": 1.4, "segregation_on_the_coarser_mesh_eV": 0.005}}, {"height_ang": -11.76, "role": "the reference", "stands_at_eV": 0.0, "r2SCAN": {"without_the_guest": {"stacking": "hexagonal", "neighbours_ang": "6 Ru at 2.641, 6 Ru at 2.704", "bader_charge_e": 0.0}, "neighbours_ang": "4 Ru at 2.675, 2 Ru at 2.681, 6 Ru at 2.729", "move_off_the_site_ang": 0.01, "bader_charge_e": 1.4}}], "change_in_the_fault's_energy_for_each_percent_of_those_sites_mJ_per_m2": {"about": "It's an estimate for dilute guests spread at random, with no segregation. One part sums the energies on the 6 atomic planes of Ru nearest the fault, and is uncertain by about 1.2, from the reference alone. The other is from the fault's own stress, as each per cent changes the lattice by +0.103%, taken as alike along all axes.", "r2SCAN": -14.5, "its_parts": {"from_the_sites": -18.1}}, "relaxation_volume_at_the_reference_from_the_cell's_pressure_r2SCAN_ang3": 4.2, "clean_fault_r2SCAN": {"energy_mJ_per_m2": 661, "expansion_along_the_normal_ang": 0.08, "volume_for_each_site_ang3": 13.54}, "perfect_crystal_r2SCAN": {"space_group": "P6_3/mmc (194)", "unstrained_cell_to_which_the_indices_refer": {"a_ang": 2.704, "b_ang": 2.704, "c_ang": 4.263, "alpha": 90.0, "beta": 90.0, "gamma": 120.0}, "bulk_modulus_at_fixed_shape_and_sites_GPa": 338}, "structures_r2SCAN": {"about": "The atoms are those nearest the guest, in Å from it, with z along the fault's normal.", "cell_ang": [[8.113, -4.684, 0.0], [0.0, 9.368, 0.0], [-1.352, -0.781, 25.654]], "at_a_height_of_-1.11_ang": ["Ta 0.000 0.000 0.000", "Ru -1.348 -0.778 -2.199", "Ru 0.013 1.579 -2.196", "Ru 1.375 -0.778 -2.196", "Ru 0.023 -1.587 2.222", "Ru -1.363 0.814 2.222", "Ru 1.399 0.808 2.218", "Ru -1.375 -2.376 -0.039", "Ru -2.745 -0.002 -0.039", "Ru 1.382 -2.375 -0.039", "Ru -1.366 2.385 -0.039", "Ru 1.371 2.383 -0.039", "Ru 2.750 -0.004 -0.039", "Ru -2.672 -1.543 2.186", "Ru 0.014 -3.105 -2.171", "Ru -2.682 1.564 -2.171", "Ru 2.711 -1.543 2.184", "Ru 0.019 3.119 2.184", "Ru 2.711 1.565 -2.172", "Ru 0.012 0.007 -4.286", "Ru -1.344 -0.776 4.331", "Ru 0.010 1.569 4.333", "Ru 1.364 -0.776 4.333", "Ru -1.314 -3.882 2.193", "Ru -4.019 0.803 2.193", "Ru 1.356 -3.883 2.191", "Ru -2.685 3.116 2.191", "Ru -1.338 3.912 -2.185", "Ru 2.719 -3.115 -2.185", "Ru -4.051 -2.339 -0.047"], "at_the_reference": ["Ta 0.000 0.000 0.000", "Ru 1.369 0.790 2.157", "Ru 0.000 -1.582 2.156", "Ru -1.370 0.791 2.156", "Ru 1.363 0.787 -2.167", "Ru -0.004 -1.583 -2.165", "Ru -1.372 0.788 -2.165", "Ru -1.372 -2.358 -0.005", "Ru -2.728 -0.009 -0.005", "Ru 1.356 2.368 -0.005", "Ru 2.729 -0.010 -0.005", "Ru 1.373 -2.358 -0.005", "Ru -1.356 2.368 -0.005", "Ru 2.701 -1.561 2.126", "Ru -0.001 3.120 2.126", "Ru -2.703 -1.561 2.126", "Ru 2.697 -1.563 -2.135", "Ru -0.005 3.117 -2.135", "Ru -2.706 -1.563 -2.136", "Ru 0.001 0.001 4.250", "Ru -0.004 -0.002 -4.255", "Ru 2.702 3.119 -2.141", "Ru 4.052 0.780 -2.141", "Ru -1.351 -3.905 2.132", "Ru 1.349 -3.905 2.133", "Ru -4.057 0.783 2.132", "Ru -2.707 3.121 2.133", "Ru 1.346 -3.907 -2.142", "Ru -2.711 3.119 -2.142", "Ru 0.001 -4.682 -0.005"]}, "run_times": ["r²SCAN relaxation of the perfect crystal, in the DFT code (2 atoms): 19 s on 8 vCPUs (AMD EPYC).", "r²SCAN relaxation of a fault, with single points of it and of the perfect crystal, in the DFT code (12 atoms): 246 s on 16 vCPUs (AMD EPYC).", "a search of a guest's sites and forms on the learned potential PET-MAD (144 atoms): 60 s on 16 vCPUs (AMD EPYC).", "r²SCAN runs of the wide cell without a guest, in the DFT code, 2 runs (144 atoms): 126 to 395 s each on 16 vCPUs (AMD EPYC).", "r²SCAN relaxation and single point of a guest at one site, in the DFT code, 5 runs (144 atoms): 1,813 to 2,695 s each on 16 vCPUs (AMD EPYC).", "PBEsol search for the perfect crystal's volume, in the DFT code (2 atoms): 7 s on 8 vCPUs (AMD EPYC).", "PBEsol single points on r²SCAN's structures, in the DFT code, 3 runs (144 atoms): 562 to 888 s each on 16 vCPUs (AMD EPYC).", "RPBE search for the perfect crystal's volume, in the DFT code (2 atoms): 9 s on 8 vCPUs (AMD EPYC).", "RPBE single points on r²SCAN's structures, in the DFT code, 3 runs (144 atoms): 626 to 781 s each on 16 vCPUs (AMD EPYC)."]}